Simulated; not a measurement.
{"formula": "Ti2Fe2CoIrAl2", "space_group": "P-4m2", "property": "Mössbauer parameters", "of": {"nucleus": "193Ir"}, "method": {"name": "r²SCAN", "program": "dft", "known_error": "These runs use's own PAW data, which differ from the ground state's."}, "notes": ["Spin–orbit coupling is left out, which can move the gradients at and beside Ir. In our tests it moved some heavy elements' by next to nothing, and Bi's in Bi₂Se₃ by over half.", "The remaining notes are on the crystal's structure and ground state.", "r²SCAN puts the magnetic metals Cr, Fe and Co too low in energy beside many of their compounds, so one that has been made can seem unstable, most of all where that element is among its competing phases.", "In an intermetallic compound, boride, carbide or silicide of a transition metal, the gap in r²SCAN can be too wide as well as too narrow."], "structure": {"cell": {"a": 4.141, "c": 5.865}, "sites": [["Ti", "2g", 0, 0.5, 0.2421], ["Fe", "1a", 0, 0, 0], ["Fe", "1c", 0.5, 0.5, 0.5], ["Co", "1b", 0.5, 0.5, 0], ["Ir", "1d", 0, 0, 0.5], ["Al", "2g", 0, 0.5, 0.7546]], "relaxed_in": "r²SCAN", "starting_structure": "a calculated one from the Open Quantum Materials Database"}, "values": {"sites": {"Ir": {"isomer_shift_mm_per_s": 1.06, "quadrupole_splitting_mm_per_s": 0.25, "Vzz_1e21_V_per_m2": 1.6, "asymmetry": 0, "Vzz_axis": "along c"}}}, "ground_state": {"method": "r²SCAN", "program": "dft", "energy_above_hull_meV_per_atom": 11, "magnetic_order": "none"}, "notes_on_the_results": {"notes": ["The parameters are for atoms at rest. Velocities are for the γ ray of 73 keV. The splitting has the sign of eQVzz, for the ground level's tabulated quadrupole moment Q of +751 mb (Stone, IAEA, INDC(NDS)-0833, 2021).", "By Löwdin's projections in the DFT code, Ir's d orbitals hold 8.05 electrons, and dxy + dx²−y² − (dxz + dyz)/2 − dz² is +0.01, with z along the axis of Vzz. These counts move charge from anions to cations, so they compare only between sites with like neighbours, and to about 0.03 electron. A positive imbalance makes Vzz more positive, but uneven p orbitals, which aren't counted, often outweigh it.", "The isomer shift is against Ir metal, from the density at the nucleus by a straight line that is fitted to the measured shifts of 7 sites. So few sites make the known error itself unsure, and five of them are complex ions, which we calculated in salts of our own choice."]}, "run_times": {"this_property": ["r²SCAN single point with electric field gradients (8 atoms, 392 k-points): 28 s on 4 vCPUs (Intel Xeon).", "r²SCAN single point (8 atoms, 392 k-points): 16 s on 4 vCPUs (AMD EPYC).", "Together these used 2.9 vCPU-minutes."]}}